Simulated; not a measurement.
{"formula": "ZrAu2", "space_group": "I4/mmm", "property": "relaxed structure and ground state", "method": {"name": "PBE", "program": "VASP 6.6.1", "in_general": "The crystal is relaxed with density functional theory in VASP, a plane-wave PAW code, using PBE, a GGA functional, with spin. DFT starts from a learned potential's guess (PET-MAD or PET-OMat) where that lies near the starting structure, and from the starting structure too where the guess goes far. A few collinear magnetic orders are tried wherever a moment survives, and the relaxation keeps the starting symmetry unless such an order lowers it. All this is at 0 K, for perfectly ordered crystals, without zero-point energy, spin–orbit coupling, a Hubbard U or long-range dispersion forces. VASP gives the energies, forces and stresses, and our own optimiser moves the atoms and the cell, with the stress corrected for the finite cutoff."}, "values": {"volume_Å3_per_atom": 19.08, "density_g_per_cm3": 14.08, "formation_energy_eV_per_atom": -0.604, "band_gap_eV": 0.0, "magnetic_order": "ferromagnetic", "net_spin_moment_μB_per_formula_unit": 0.13, "largest_atomic_spin_moment_μB": 0.08}, "structure": {"cell": {"a": 3.596, "c": 8.849}, "sites": [["Zr", "2a", 0, 0, 0], ["Au", "4e", 0, 0, 0.3321]], "relaxed_in": "PBE", "starting_structure": "a calculated one from the Materials Project", "before_relaxation": {"space_group": "I4/mmm", "cell": {"a": 3.57, "c": 8.831}, "sites": [["Zr", "2a", 0, 0, 0], ["Au", "4e", 0, 0, 0.3317]]}}, "notes_on_the_results": {"notes": ["Relaxed ZrAu₂: space group I4/mmm, 3 atoms in the primitive cell, 19.08 Å³ per atom, 14.08 g/cm³", "Neighbours: Zr has 10 Au (2 at 2.94 and 8 at 2.95 Å) and 4 Zr at 3.60 Å. Au has 5 Au (4 at 2.93 and 1 at 2.97 Å) and 5 Zr (1 at 2.94 and 4 at 2.95 Å).", "Formation energy: −0.604 eV per atom, from hcp Zr (space group P6_3/mmc) and fcc Au (space group Fm-3m).", "Magnetism: undecided, since no order with opposed spins was tried. The results here are for parallel spins, which make it ferromagnetic, with a net moment of 0.13 μB per formula unit (μ₀M = 0.027 T). The moments within atomic spheres, whose radii are about 0.4 of each atom's shortest bond and so grow with it, are Zr 0.08 μB. DFT often gives a metal weak moments that the real one lacks, so these may not be real.", "This is the lowest state found from two collinear starts. On the structure relaxed from parallel spins, rougher runs with fewer k-points give the states these energies in meV per Zr: parallel, 0; no moments, +0.5. With each relaxed and with the full k-points, the best other state lies 0.7 meV per Zr higher.", "Band gap (PBE): none, so it is a metal. The density of states at the Fermi level, averaged over about 0.1 eV, is 0.58 per eV per atom. Its spin polarisation is 1%, in favour of the minority spin."]}, "run_times": {"this_calculation": ["VASP, PBE single point, 3 runs (3 atoms, light settings): from 13 s (400 k-points) to 25 s (400 k-points, spin-polarised) on 16 vCPUs, summing to 57 s.", "The learned potential PET-OMat, finite-difference Hessian to precondition DFT's relaxation, 3 runs (3 atoms): 9 s each on 4 vCPUs (AMD EPYC), summing to 27 s.", "VASP, PBE relaxation, 3 runs (3 atoms, 2 steps): from 60 s (1,944 k-points) to 2.3 min (1,944 k-points, spin-polarised) on 16 vCPUs, summing to 4.5 min.", "VASP, PBE single point with band energies (3 atoms, 1,944 k-points, bands at 184 k-points, spin-polarised): 86 s on 16 vCPUs (AMD EPYC).", "Together these used 1.9 vCPU-hours."]}}